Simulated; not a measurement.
{"formula": "Ba2AgAuBi2", "space_group": "P-6m2", "property": "electric field gradients and quadrupole couplings", "method": {"name": "r²SCAN+rVV10", "program": "dft", "known_error": "These runs use's own PAW data, which differ from the ground state's."}, "notes": ["Spin–orbit coupling is left out, which can move the gradients at and beside Au and Bi. In our tests it moved some heavy elements' by next to nothing, and Bi's in Bi₂Se₃ by over half."], "caution": "Some of these results are doubtful; see the notes after them.", "structure": {"cell": {"a": 4.927, "c": 9.259}, "sites": [["Ba", "2g", 0, 0, 0.2513], ["Ag", "1c", "1/3", "2/3", 0], ["Au", "1f", "2/3", "1/3", 0.5], ["Bi", "1d", "1/3", "2/3", 0.5], ["Bi", "1e", "2/3", "1/3", 0]], "relaxed_in": "r²SCAN+rVV10", "starting_structure": "a calculated one from the Open Quantum Materials Database"}, "values": {"sites": {"Ba": {"Vzz_1e21_V_per_m2": 0.06, "asymmetry": 0.0, "isotope": "137Ba", "quadrupole_coupling_size_MHz": 0.33, "highest_NQR_line_MHz": 0.165}, "Ag": {"Vzz_1e21_V_per_m2": 15.1, "asymmetry": 0.0}, "Au": {"Vzz_1e21_V_per_m2": 32.5, "asymmetry": 0.0, "isotope": "197Au", "quadrupole_coupling_size_MHz": 430, "highest_NQR_line_MHz": 215}, "Bi1": {"Vzz_1e21_V_per_m2": -62.8, "asymmetry": 0.0, "Vzz_axis": "along c", "isotope": "209Bi", "quadrupole_coupling_size_MHz": 641, "highest_NQR_line_MHz": 107}, "Bi2": {"Vzz_1e21_V_per_m2": -36.4, "asymmetry": 0.0, "Vzz_axis": "along c", "isotope": "209Bi", "quadrupole_coupling_size_MHz": 371, "highest_NQR_line_MHz": 61.8}}}, "ground_state": {"method": "r²SCAN+rVV10", "program": "dft", "energy_above_hull_meV_per_atom": 1, "magnetic_order": "none"}, "notes_on_the_results": {"notes": ["The gradients are for atoms at rest. Vzz is the tensor's principal value of largest size. A coupling is the size of eQVzz/h, for the isotope's tabulated quadrupole moment Q (Stone, IAEA, INDC(NDS)-0833, 2021, and for Bi arXiv:2503.19488). A site's number counts its element's sites in the structure's order.", "By Löwdin's projections in the DFT code, Bi1's p orbital along the axis of Vzz holds 1.44 electrons, and the two across it 1.19 each on average; Bi2's p orbital along the axis of Vzz holds 1.43 electrons, and the two across it 1.28 each on average. These counts move charge from anions to cations, so they compare only between sites with like neighbours, and to about 0.03 electron. In our tests such counts followed large changes of a gradient, but not always those of about 10%.", "The gradient at Au is less sure than the known error says. Those of linear gold(I) were 11 to 38% too small, and those of square-planar gold(III) up to 1.9 mm/s off, most of all where the measured one is near zero.", "At Ba, Ag and Au, a coarser mesh of k-points may change the gradient by up to a quarter, or by 0.04 × 10²¹ V/m² where it is small.", "The remaining notes are on the crystal's structure and ground state.", "The crystal's relaxation began in space group P3m1 with 6 atoms in the primitive cell, and ended within 0.03 Å of the higher symmetry of space group P-6m2."]}, "run_times": {"this_property": ["r²SCAN+rVV10 single point with electric field gradients (6 atoms, 2,601 k-points): 2.4 min on 4 vCPUs (Intel Xeon).", "r²SCAN+rVV10 single point with electric field gradients on a coarser k-mesh as a check (6 atoms, 1,125 k-points): 84 s on 4 vCPUs (Intel Xeon).", "r²SCAN+rVV10 single point (6 atoms, 576 k-points): 33 s on 4 vCPUs (AMD EPYC).", "Together these used 17 vCPU-minutes."]}}